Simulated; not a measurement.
{"formula": "CuMgIn4S8", "space_group": "R3m", "property": "electric field gradients and quadrupole couplings", "method": {"name": "r²SCAN", "program": "dft", "known_error": "In our tests on 74 crystals, none a known magnet or with a U, 83 quadrupole couplings lay typically 10% from the measured ones, but small ones can be far off, and in four salts with nearly degenerate d orbitals Fe's Mössbauer splittings were mostly 1.6 to 3 times too large."}, "notes": ["The gradients are for atoms at rest. Vzz is the tensor's principal value of largest size. A coupling is the size of eQVzz/h, for the isotope's tabulated quadrupole moment Q (Stone, IAEA, INDC(NDS)-0833, 2021). A site's number counts its element's sites in the structure's order.", "Spin–orbit coupling is left out, which can move the gradients at and beside In. In our tests it moved some heavy elements' by next to nothing, and Bi's in Bi₂Se₃ by over half.", "The gradients are those of the magnetic state, whose order, uneven filling of the orbitals or slight distortion can give a site a gradient or an asymmetry that the structure's symmetry forbids. Where it makes a site's atoms differ, the largest is given. An NQR line leaves out the hyperfine field of that order, which would split it.", "The remaining notes are on the crystal's structure and ground state.", "r²SCAN can give a metal moments that are too large, or that the real one lacks, and can choose the wrong order."], "caution": "Some of these results are doubtful; see the notes after them.", "values": {"sites": {"Cu": {"Vzz_1e21_V_per_m2": 0.68, "asymmetry": 0.0, "Vzz_axis": "along c (towards a neighbouring S)", "isotope": "63Cu", "quadrupole_coupling_size_MHz": 3.64, "highest_NQR_line_MHz": 1.82}, "Mg": {"Vzz_1e21_V_per_m2": 0.11, "asymmetry": 0.0, "isotope": "25Mg", "quadrupole_coupling_size_MHz": 0.544, "highest_NQR_line_MHz": 0.163}, "In1": {"Vzz_1e21_V_per_m2": 4.26, "asymmetry": 0.0, "isotope": "115In", "quadrupole_coupling_size_MHz": 79.6, "highest_NQR_line_MHz": 13.3}, "In2": {"Vzz_1e21_V_per_m2": 2.14, "asymmetry": 0.13, "isotope": "115In", "quadrupole_coupling_size_MHz": 40.0, "highest_NQR_line_MHz": 6.66}, "S1": {"Vzz_1e21_V_per_m2": 4.4, "asymmetry": 0.0, "isotope": "33S", "quadrupole_coupling_size_MHz": 7.39, "highest_NQR_line_MHz": 3.7}, "S2": {"Vzz_1e21_V_per_m2": 6.17, "asymmetry": 0.0, "isotope": "33S", "quadrupole_coupling_size_MHz": 10.3, "highest_NQR_line_MHz": 5.17}, "S3": {"Vzz_1e21_V_per_m2": 8.34, "asymmetry": 0.69, "isotope": "33S", "quadrupole_coupling_size_MHz": 14.0, "highest_NQR_line_MHz": 7.53}, "S4": {"Vzz_1e21_V_per_m2": -6.98, "asymmetry": 0.62, "isotope": "33S", "quadrupole_coupling_size_MHz": 11.7, "highest_NQR_line_MHz": 6.22}}}, "structure": {"cell": {"a": 7.565, "c": 18.306}, "sites": [["Cu", "3a", 0, 0, 0], ["Mg", "3a", 0, 0, 0.3751], ["In", "3a", 0, 0, 0.7606], ["In", "9b", 0.1616, 0.8384, 0.2148], ["S", "3a", 0, 0, 0.1294], ["S", "3a", 0, 0, 0.6238], ["S", "9b", 0.1526, 0.8474, 0.4644], ["S", "9b", 0.1702, 0.8298, 0.9628]], "relaxed_in": "r²SCAN", "starting_structure": "a calculated one from the Alexandria database"}, "ground_state": {"method": "r²SCAN", "program": "dft", "energy_above_hull_meV_per_atom": 48, "magnetic_order": "ferromagnetic"}, "notes_on_the_results": {"notes": ["At Cu, a coarser mesh of k-points changes the gradient by 10%.", "By Löwdin's projections, Cu's d orbitals hold 9.60 electrons, and dxy + dx²−y² − (dxz + dyz)/2 − dz² is −0.01, with z along the axis of Vzz. These counts move charge from anions to cations, so they compare only between sites with like neighbours, and to about 0.03 electron. A positive imbalance makes Vzz more positive, but uneven p orbitals, which aren't counted, often outweigh it.", "At Mg, In1, In2, S1, S2, S3 and S4, a coarser mesh of k-points may change the gradient by up to a quarter, or by 0.04 × 10²¹ V/m² where it is small.", "The remaining notes are on the crystal's structure and ground state.", "The ground state's Fermi level lies about 0.2 eV below a gap of about 1.0 eV, with 1 hole between them for every 14 atoms."]}, "run_times": {"this_property": ["r²SCAN single point with electric field gradients, 2 runs (14 atoms, spin-polarised): 52 s (7×7×7 k-mesh) and 87 s (9×9×9 k-mesh) on 16 vCPUs (AMD EPYC).", "r²SCAN single point (14 atoms, 400 k-points, spin-polarised): 47 s on 16 vCPUs (AMD EPYC).", "Together these used 50 vCPU-minutes."]}}